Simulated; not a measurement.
{"formula": "ZnInAsSe", "space_group": "R3m", "property": "spin–orbit splittings at the band edges", "method": {"name": "r²SCAN with spin–orbit coupling", "program": "dft", "known_error": "In our tests on 11 semiconductors with no atom heavier than tellurium, r²SCAN's split-off energies were typically 5% under the measured ones (in Carrier and Wei, arXiv:cond-mat/0403409), while its gaps are usually too narrow, and its spin splittings have had only one test against measurement (Sakano et al., arXiv:1205.3005)."}, "notes": ["The bands, and so the gap, were made self-consistent with spin–orbit coupling, with no atom moved."], "caution": "The crystal's structure or ground state is in some doubt; see the notes after the results.", "structure": {"cell": {"a": 4.173, "c": 20.275}, "sites": [["Zn", "3a", 0, 0, 0], ["In", "3a", 0, 0, 0.4971], ["As", "3a", 0, 0, 0.1193], ["Se", "3a", 0, 0, 0.628]], "relaxed_in": "r²SCAN+rVV10", "starting_structure": "a calculated one from the Alexandria database"}, "values": {"r²SCAN_gap_without_the_coupling_eV": 0.66, "r²SCAN_gap_with_the_coupling_eV": 0.54, "valence_top_at": "Γ", "conduction_bottom_at": "Γ", "valence_spin_splitting_meV": 0, "valence_spin_splitting_coefficient_α_eV_Å": "under 0.05", "conduction_spin_splitting_meV": 0, "conduction_spin_splitting_coefficient_α_eV_Å": 0.06}, "ground_state": {"method": "r²SCAN+rVV10", "program": "dft", "energy_above_hull_meV_per_atom": 49, "magnetic_order": "none"}, "notes_on_the_results": {"notes": ["Without the coupling, neither edge is a threefold level that lies clear of the other bands, so no split-off energy is given.", "Spins at the valence edge: the band's two branches lie within 1 meV of each other. Near Γ they have no splitting that is linear in k, or one with a coefficient under 0.05 eV Å.", "Spins at the conduction edge: the band's two branches lie within 1 meV of each other. Near Γ they part by 2αk, with a linear coefficient α of 0.06 eV Å across [0 0 1] and next to nothing along it. The spins circle round the point at right angles to k, in Rashba's pattern. Their component along any one axis makes up at most 50% of their squared length, with each direction of k weighted by its splitting squared.", "The remaining notes are on the crystal's structure and ground state.", "At its size, the gap in r²SCAN+rVV10 is typically 20 to 40% too narrow, by our tests, and can be under half the real one."]}, "run_times": {"this_property": ["r²SCAN single point, 2 runs (4 atoms): 3 s (108 k-points) and 8 s (392 k-points) on 4 vCPUs.", "r²SCAN single point with band energies, 4 runs (4 atoms, 256 k-points): from 5 s (bands at 12 k-points) to 17 s (bands at 150 k-points) on 4 vCPUs, summing to 34 s.", "r²SCAN+SOC single point with band energies (4 atoms, 196 k-points, with a search for the band edges): 14 s on 16 vCPUs (AMD EPYC).", "Together these used 6.7 vCPU-minutes."]}}